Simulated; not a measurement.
{"formula": "MgHg2Cd2Te5", "space_group": "I-4m2", "property": "Raman spectrum", "method": {"name": "harmonic modes at Γ, from force constants by displacements in r²SCAN+rVV10, and Born charges and Raman tensors by perturbation theory in r²SCAN, with Placzek's formula for a powder's areas at 532 nm and 300 K, off resonance", "program": "The DFT code, with our own scripts for the modes, their symmetries and their areas", "known_error": "In our tests on 40 insulators, half of 110 measured Raman lines were met within 1.4%, and nine in ten within 7%."}, "notes": ["Strongest means of largest area. Widths aren't calculated, and a narrow line may stand taller.", "Only a few kinds of bond are examined in naming a mode's motion, so it may also stretch others.", "Stability away from Γ wasn't calculated.", "The values leave out spin–orbit coupling.", "The remaining notes are on the crystal's structure and ground state.", "The ground state's two gaps alone don't show whether spin–orbit coupling has inverted the bands.", "Without spin–orbit coupling, a narrow gap in r²SCAN+rVV10 of a compound of Sb, Te, Hg or Tl can be too wide as well as too narrow.", "With spin–orbit coupling a gap in r²SCAN+rVV10 is usually too narrow, unless the bands are inverted, so it needn't be nearer the real one than the gap without."], "caution": "Some of these results are doubtful; see the notes after them.", "values": {"lines_allowed_by_symmetry": 18, "strongest_line_cm-1": null, "strongest_line_percent_of_area": null, "strongest_line_efficiency_1e-9_per_cm_per_sr": null, "total_efficiency_1e-9_per_cm_per_sr": null, "lines": [{"frequency_cm-1": 16, "symmetry": "E", "area_percent_of_strongest": null, "kinetic_energy_and_motion": "Hg 76%, Te 23%"}, {"frequency_cm-1": 24, "symmetry": "E", "area_percent_of_strongest": null, "kinetic_energy_and_motion": "Hg 38%, Te 37%, Cd 23%"}, {"frequency_cm-1": 29, "symmetry": "E", "area_percent_of_strongest": null, "kinetic_energy_and_motion": "Cd 52%, Te 46%"}, {"frequency_cm-1": 43, "symmetry": "E", "area_percent_of_strongest": null, "kinetic_energy_and_motion": "Te 72%"}, {"frequency_cm-1": 55, "symmetry": "A1", "area_percent_of_strongest": null, "kinetic_energy_and_motion": "Te 43%, Hg 30%, Cd 26%"}, {"frequency_cm-1": 59, "symmetry": "B2", "area_percent_of_strongest": null, "kinetic_energy_and_motion": "Te 51%, Hg 35%"}, {"frequency_cm-1": 91, "symmetry": "A1", "area_percent_of_strongest": null, "kinetic_energy_and_motion": "Hg 56%, Te 24%, Cd 20%"}, {"frequency_cm-1": 115, "symmetry": "E", "area_percent_of_strongest": null, "kinetic_energy_and_motion": "Te 67%, Hg 30%"}, {"frequency_cm-1": 118, "symmetry": "B2", "area_percent_of_strongest": null, "kinetic_energy_and_motion": "Te 76%, Cd 18%"}, {"frequency_cm-1": 125, "symmetry": "B2", "area_percent_of_strongest": null, "kinetic_energy_and_motion": "Te 65%, Hg 27%"}, {"frequency_cm-1": 128, "symmetry": "E", "area_percent_of_strongest": null, "kinetic_energy_and_motion": "Te 74%, Hg 22%"}, {"frequency_cm-1": 130, "symmetry": "A1", "area_percent_of_strongest": null, "kinetic_energy_and_motion": "Te 87%"}, {"frequency_cm-1": 141, "symmetry": "E", "area_percent_of_strongest": null, "kinetic_energy_and_motion": "Te 57%, Cd 42%; stretches Cd–Te"}, {"frequency_cm-1": 144, "symmetry": "B2", "area_percent_of_strongest": null, "kinetic_energy_and_motion": "Te 51%, Cd 47%; stretches Cd–Te"}, {"frequency_cm-1": 147, "symmetry": "E", "area_percent_of_strongest": null, "kinetic_energy_and_motion": "Te 57%, Cd 43%; stretches Cd–Te"}, {"frequency_cm-1": 157, "symmetry": "A1", "area_percent_of_strongest": null, "kinetic_energy_and_motion": "Cd 53%, Te 46%; stretches Cd–Te"}, {"frequency_cm-1": 243, "symmetry": "E", "area_percent_of_strongest": null, "kinetic_energy_and_motion": "Mg 83%, Te 17%; stretches Mg–Te"}, {"frequency_cm-1": 269, "symmetry": "B2", "area_percent_of_strongest": null, "kinetic_energy_and_motion": "Mg 92%; stretches Mg–Te"}], "optical_modes_by_where_symmetry_allows_them": {"Raman": "4A1", "Raman and infrared": "5B2 + 9E"}, "mean_electronic_permittivity": 8.81}, "structure": {"cell": {"a": 4.606, "c": 32.434}, "sites": [["Mg", "2a", 0, 0, 0], ["Hg", "4e", 0, 0, 0.1997], ["Cd", "4e", 0, 0, 0.401], ["Te", "2c", 0, 0.5, 0.25], ["Te", "4f", 0, 0.5, 0.0484], ["Te", "4f", 0, 0.5, 0.6491]], "relaxed_in": "r²SCAN+rVV10", "starting_structure": "a calculated one, made by putting other elements into a structure from the Materials Project or the Crystallography Open Database and relaxing it with the learned potential PET-OMat"}, "ground_state": {"method": "r²SCAN+rVV10", "program": "dft", "energy_above_hull_meV_per_atom": 4, "magnetic_order": "none"}, "notes_on_the_results": {"notes": ["In r²SCAN+rVV10 the least direct gap is only 0.66 eV, under our limit of 0.7 eV, below which a response of third order depends strongly on the gap, and may not be converged. So the lines' areas are unsettled, and nothing that rests on them counts as a value.", "Its lines under 50 cm⁻¹ aren't counted among the strongest, in the shares or in the efficiencies. They lie close to the laser's own line, and their areas go nearly as the inverse square of an unsure frequency. As calculated, and in percent of the strongest line above 50 cm⁻¹, those areas are 25 at 16, 131 at 24, 48 at 29 and 86 at 43 cm⁻¹.", "By the unsettled areas, the line of largest area above 50 cm⁻¹, at 55 cm⁻¹ and of symmetry A1, has an efficiency of 1115 × 10⁻⁹ per cm and steradian, and 35% of the area of all the transverse lines above 50 cm⁻¹. Together, they have 3216 × 10⁻⁹ per cm and steradian.", "In the vibration at 55 cm⁻¹, with the largest move of an atom taken as 0.1 Å, the first-order changes of length include +0.04 Å for Mg–Te (2.79 Å long), 0.00 to +0.02 Å for Cd–Te (2.82 to 2.83 Å long) and −0.05 to −0.01 Å for Hg–Te (2.82 to 2.83 Å long).", "For the three strongest lines above 50 cm⁻¹ by the unsettled areas, the sites with at least 15% of the kinetic energy are: Te3 (30%), Hg (30%) and Cd (26%) in the A1 line at 55 cm⁻¹; Te3 (34%), Te1 (33%) and Hg (30%) in the E line at 115 cm⁻¹; Mg (92%) in the B2 line at 269 cm⁻¹. An element's sites are numbered in the structure's order.", "With a least direct gap of only 0.66 eV in r²SCAN+rVV10, the Raman strengths are rough, and in our test a gap of 1.2 eV gave ZnO the wrong strongest line. They grow fast as a gap narrows, so any error in the gap shows in them, and a laser of 2.33 eV that is near the real gap, or above it, gives other strengths, by resonance.", "The lowest frequency is too near zero to tell whether the crystal would distort, since for such a vibration a real one under 20 cm⁻¹ can't be told from an imaginary one.", "Polar modes are given at their transverse frequencies, with only the Raman area that is scattered within about 15 cm⁻¹ of those. Their longitudinal and oblique waves scatter at other frequencies, up to 280 cm⁻¹, and are left out of the lines, the total and the shares."]}, "run_times": {"this_property": ["r²SCAN+rVV10 finite-difference Γ-point phonons with their ground state (10 atoms, 128 k-points): 2.5 min on 16 vCPUs (AMD EPYC).", "r²SCAN DFPT permittivity and Born charges with their ground state (10 atoms, 128 k-points, further k-points of its own for the field's response): 2.3 min on 4 vCPUs (AMD EPYC 9R45).", "r²SCAN DFPT Raman tensors and χ⁽²⁾ with their ground state (10 atoms, 25 k-points, 200-point k-mesh for the density and further k-points of its own for the field's response): 12 min on 16 vCPUs (AMD EPYC).", "Together these used 4.0 vCPU-hours."]}}